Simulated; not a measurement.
{"formula": "Ta2Nb3Ru2", "space_group": "C2/m", "property": "Mössbauer parameters", "of": {"nucleus": "99Ru"}, "method": {"name": "r²SCAN", "program": "dft", "known_error": "In our tests its isomer shifts missed 11 measured ones by 0.06 mm/s on average, of a range of 1.9."}, "notes": ["The parameters are for atoms at rest. Velocities are for the γ ray of 89.4 keV. The coupling is eQVzz, for the excited level's tabulated quadrupole moment Q of +231 mb (Stone, IAEA, INDC(NDS)-0833, 2021).", "The isomer shift is against Ru metal, from the density at the nucleus by a straight line that is fitted to the measured shifts of 11 sites. Four of those are complex ions, which we calculated in salts of our own choice. We haven't compared this nucleus's calculated couplings with measured ones.", "Spin–orbit coupling is left out, which can move the gradients at and beside Ta. In our tests it moved some heavy elements' by next to nothing, and Bi's in Bi₂Se₃ by over half."], "structure": {"cell": {"a": 10.247, "b": 3.189, "c": 7.211, "beta": 98.84}, "sites": [["Ta", "4i", 0.1375, 0, 0.4296], ["Nb", "2a", 0, 0, 0], ["Nb", "4i", 0.2846, 0, 0.8557], ["Ru", "4i", 0.4289, 0, 0.2905]], "relaxed_in": "r²SCAN", "starting_structure": "a calculated one from the Alexandria database"}, "values": {"sites": {"Ru": {"isomer_shift_mm_per_s": 0.01, "quadrupole_coupling_mm_per_s": 0.35, "Vzz_1e21_V_per_m2": 4.56, "asymmetry": 0.54, "Vzz_axis": "along b"}}}, "ground_state": {"method": "r²SCAN", "program": "dft", "energy_above_hull_meV_per_atom": 25, "magnetic_order": "none"}, "notes_on_the_results": {"notes": ["By Löwdin's projections, Ru's d orbitals hold 7.28 electrons, and dxy + dx²−y² − (dxz + dyz)/2 − dz² is 0.00, with z along the axis of Vzz. These counts move charge from anions to cations, so they compare only between sites with like neighbours, and to about 0.03 electron. A positive imbalance makes Vzz more positive, but uneven p orbitals, which aren't counted, often outweigh it."]}, "run_times": {"this_property": ["r²SCAN single point with electric field gradients, 2 runs (7 atoms): 17 s (1,600 k-points) and 19 s (3,888 k-points) on 16 vCPUs (AMD EPYC).", "r²SCAN single point (7 atoms, 800 k-points): 11 s on 16 vCPUs (AMD EPYC).", "Together these used 13 vCPU-minutes."]}}